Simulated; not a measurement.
{"formula": "MgScGaO4", "space_group": "Imma", "property": "point defect", "of": {"defect": "Mg vacancy"}, "method": {"name": "r²SCAN supercell at one k-point, searched from several starting structures in PBEsol, corrected for its size, and set against HSE06's band edges", "program": "VASP 6.6.1, with our DFT code for the band edges and the permittivity, and pydefect 0.10.1 for the correction", "known_error": "This sort of defect wasn't checked systematically, but donors' levels deeper than 0.1 eV were 0.4 eV from measured ones on average, and anion vacancies' 0.6 eV, and localised holes were up to 0.8 eV too deep; formation energies were 0.5 eV off for Schottky and Frenkel pairs, nearly all in halides, and a like calculation of neutral oxygen vacancies was 0.8 eV off."}, "notes": ["Charges from +4 to −2 were calculated, in a supercell of 84 atoms whose images lie 10.3 Å apart. There, at one mean-value k-point, away from Γ, VASP relaxed 54 defect structures with PBEsol, and then, with r²SCAN, the best at each charge that the defect held. A relaxation stops, often at its first step in the second functional, once it is predicted to gain under 4 meV more in the first or 8 meV in the second, and that gain is counted. One that runs out of steps may have up to 50 meV left. The size correction (after Kumagai and Oba) uses a static permittivity of 11.2 to 12.2 by axis.", "At a charge of 0 or above, the vacancy's holes can bond the anions around it in many ways. So further starting structures brought those anions together, or moved one towards the empty site. The most promising new structures, if any, were also relaxed in r²SCAN, and count where it finds them clearly lower. A still lower one isn't ruled out.", "The remaining notes are on the crystal's structure and ground state.", "The gap in r²SCAN is typically 20 to 30% too narrow, by our tests."], "caution": "Some of these results are doubtful; see the notes after them.", "values": {"host_band_gap_eV": 4.78, "stable_charges": null, "transition_levels": [{"charges": "+2/0", "above_valence_band_eV": null, "below_conduction_band_eV": null}, {"charges": "0/-1", "above_valence_band_eV": null, "below_conduction_band_eV": null}, {"charges": "-1/-2", "above_valence_band_eV": 1.99, "below_conduction_band_eV": 2.79, "kind": "hole localised at the defect"}], "formation_energy_with_fermi_level_at_valence_band_top_eV": {"+2": 3.25, "0": 4.43, "-1": 5.12, "-2": 7.11}, "formation_energy_with_fermi_level_in_mid_gap_eV": 2.33, "growth_for_these_energies": {"favours_the_defect": "most", "chemical_potentials_from_elements_at_0_K_eV": {"Mg": -4.85}, "in_equilibrium_with": ["the phases into which the crystal would decompose, in its place", "O₂ gas at 1000 K and 1 bar", "solid MgO from the Materials Project"]}, "opposite_growth": {"chemical_potentials_from_elements_at_0_K_eV": {"Mg": -2.35}, "in_equilibrium_with": ["the phases into which the crystal would decompose, in its place", "elemental Ga", "solid MgO from the Materials Project", "solid MgGa₂O₄ from OQMD"], "adds_to_formation_energy_eV": 2.5}, "unpaired_electrons": {"+2": null, "0": 0, "-1": 1, "-2": 0}, "capture_of_a_carrier": {"charge_before": -1, "captures": "electron", "zero_phonon_line_eV": 2.79, "relaxation_energy_eV": 1.19, "mean_phonon_energy_meV": 56, "huang_rhys_factor": 21.0, "classical_barrier_to_nonradiative_capture_eV": 0.54, "emission_peak_if_radiative_eV": 1.61, "emission_width_at_300_K_eV": 0.68}}, "structure": {"cell": {"a": 5.943, "b": 6.068, "c": 8.454}, "sites": [["Mg", "4c", 0.25, 0.25, 0.25], ["Sc", "4a", 0, 0, 0], ["Ga", "4e", 0, 0.25, 0.6293], ["O", "8h", 0, 0.007, 0.2468], ["O", "8i", 0.2435, 0.25, 0.0031]], "relaxed_in": "r²SCAN", "starting_structure": "a calculated one from the Alexandria database"}, "ground_state": {"method": "r²SCAN", "program": "our DFT code", "energy_above_hull_meV_per_atom": 36, "magnetic_order": "none"}, "notes_on_the_results": {"notes": ["Aligned by the mean electrostatic potential, HSE06's valence-band top lies 0.77 eV below r²SCAN's, and its conduction-band bottom 0.38 eV above r²SCAN's, whose gap is 3.63 eV with the supercell's settings. Unless it is said below, a deep level stays put while those edges move, so its depth changes by that edge's shift.", "The level (0/−1) isn't settled, since if the localised hole comes out too deep, it comes out too near the valence band. The crossing (0/−2) doesn't depend on that, and lies 1.34 eV above the valence-band top. At the level (−1/−2) the hole is localised on a single O (one with 1 Ga, 1 Mg and 1 Sc neighbours). Its energy is taken from the orbital that it empties, in the distorted cell with that orbital filled, since r²SCAN would spread it out, and moves with the valence-band top from r²SCAN to HSE06.", "At a charge of −2, its 6 nearest O (at first 2.09 Å away) move about 0.15 Å outwards. At a charge of 0, its 6 nearest O (at first 2.09 Å away) move by up to 0.2 Å outwards and 0.1 Å inwards, and two O have formed a bond of 1.50 Å. At a charge of +2, one O atom nearby moves 1.9 Å, into the empty site, and then has 2 O at 1.44 to 1.55 Å. At a charge of −1 the defect has the localised hole. 81% of its orbital is on one O. The O's bond to Ga, of 1.83 Å, lengthens by 0.09 Å, its bond to Sc, of 2.01 Å, lengthens by 0.24 Å, and its bond to Mg, of 2.03 Å, lengthens by 0.10 Å.", "These energies put the crystal 36 meV per atom above its competing phases of other formulas, so it is taken as level with them, which narrows the chemical potentials' range or fixes them.", "At a charge of −1 the defect can capture an electron from the conduction-band bottom, which frees 2.79 eV. The atoms then move, by 2.0 amu^½ Å in mass-weighted distance, and give 1.19 eV to phonons, so the emission peaks at 1.61 eV. Of that relaxation, 0.32 eV is the correction for the cell's size, mostly for the ions' polarisation beyond it. The motion and its forces are only those within the cell. By the forces that set off that motion, the phonons' mean energy is 56 meV, and so the Huang–Rhys factor is 21. That makes the band 0.61 eV wide at half its height in the cold, and 0.68 eV at 300 K. The two states' parabolas cross 0.54 eV up, which is the classical barrier to capture without light. Any error in HSE06's gap passes into these energies. Stiff modes rule the phonons' mean energy, so the Huang–Rhys factor is a lower bound. In our tests in GaN, this method's emission peaks were 0.15 to 0.9 eV too low.", "These further numbers aren't settled. States at a charge of +3 and +1 aren't counted, since this method can't put a further, loosely held hole on the same footing as the trapped first one. With the Fermi level at (+2/0), the uncounted state at a charge of +1 lies 0.18 eV below the two that cross there. With the Fermi level at (0/−1), the uncounted state at a charge of +1 lies 0.09 eV below the two that cross there. That leaves the list of stable charges and the levels (+2/0) and (0/−1) unsettled.", "The charge +1 came out stable among r²SCAN's own states, so the level that skips it may be false. By this method a hole also traps itself in the perfect crystal, by 0.59 eV, so no more than the rest of its depth binds it to the defect.", "These numbers aren't settled, and are only for information. The charges that came out stable are +2, 0, −1 and −2. Counted from the valence-band top, the runs put the level (+2/0) at 0.59 eV and the level (0/−1) at 0.68 eV.", "O₂ is taken as no richer than at 1000 K and 1 bar, and all else is at 0 K. With the Fermi level less than 1.23 eV below the conduction-band bottom its energy is below zero, so it would form until it had pushed the Fermi level back.", "By this method, the last hole at a charge of +2 is bound hardly more deeply, if at all, than one that traps itself in the perfect crystal, which gains 0.59 eV with its self-interaction avoided. So it may belong or pass to the host, and that charge may not be stable. Only the nearest neighbours are listed, so longer bonds may be left out. HSE06 often makes so wide a gap too narrow, by a few tenths of an eV or, in the widest, by over 2 eV, so levels may lie further from one edge or both than is given, and one just inside the true gap may be missed. The edges' error also passes into the formation energies of charged states, and of those with a shallow or localised carrier.", "Separate calculations, on this crystal or similar ones, suggest that, at a charge of +4 or +2, the vacancy may have a lower structure than this search found. So the values that this is estimated to change most aren't given, and others may be off by some tenths of an eV. The other values and notes are for the structures that were found, which may persist behind a barrier that wasn't calculated."]}, "run_times": {"this_property": ["Our DFT code, r²SCAN single point (14 atoms, 4×4×4 k-mesh): 8 s on 4 vCPUs (Intel Xeon).", "Our DFT code, HSE06 single point with band energies (14 atoms, 45 k-points, bands at 2 k-points): 18 s on 16 vCPUs (AMD EPYC).", "Our DFT code, r²SCAN single point with band energies (14 atoms, 5×5×5 k-mesh, bands at 4 k-points): 10 s on 4 vCPUs (Intel Xeon).", "Our DFT code, r²SCAN DFPT Γ-point phonons, permittivity and Born charges with their ground state (14 atoms, 4×4×4 k-mesh, further k-points of its own for the field's response): 21 s on 16 vCPUs (AMD EPYC).", "pydefect, finite-size charge corrections, 59 runs: 1 to 5 s each on 4 vCPUs, summing to 2.1 min.", "Its runs, timed or not, include those on the perfect crystal, and any on an element, but not those behind its hull of competing phases."]}}